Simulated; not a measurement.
{"formula": "YTe2", "space_group": "P4/nmm", "property": "Seebeck coefficient against doping and temperature", "of": {"carriers": "holes"}, "method": {"name": "Boltzmann equation at a constant relaxation time, on r²SCAN's bands with spin–orbit coupling and without rVV10", "program": "The DFT code and BoltzTraP2 26.3.1", "known_error": "In our tests on six undoped semimetals at 300 K, it had the wrong sign in four, and missed the measured coefficients by 9 to 177 μV/K. In later tests with the DFT code on ScAs and WSi₂, whose bands overlap by over 1 eV, it had the right signs, and missed their small coefficients by up to 7 μV/K. Our only test on a doped crystal whose bands overlap by over 0.1 eV in r²SCAN was Cu₃SbSe₄, which is really a semiconductor, and there it missed measured coefficients by up to 340 μV/K. Our checks add no k-points between the lines that a note describes, so a value can occasionally be off by several times what they show, above all where many bands cross near an edge, as in a supercell."}, "notes": ["Each mass is that of one parabolic band with as many holes and the same conductivity or Seebeck coefficient. Those are of the holes alone, and count the undoped crystal's own among them.", "While one sign of carrier conducts, the coefficient depends on how the relaxation time changes with energy, and not on its length. The second set of values has scattering in proportion to the density of states, which in doped crystals missed measurements by more, nearly always falling short, and sometimes had the wrong sign. Among undoped semimetals it had the measured sign in CoSi, NbP, NbAs, TaAs and ScAs, but on r²SCAN's bands not in Fe₂VAl.", "The highest power factor is sought among the dopings of 10¹⁷ to 10²¹ per cm³ that give the coefficient the carriers' own sign, and leave the Fermi level within 0.5 eV of the overlap.", "Doping only moves the Fermi level in the static crystal's bands, which is crude at 10²¹ per cm³. Phonon drag and polarons are left out, and whether the crystal can be so doped or so heated isn't calculated.", "The remaining notes are on the crystal's structure and ground state.", "A real form can lie above another if it is made at high pressure or temperature. DFT can also misrank two forms, as r²SCAN puts rutile above anatase, and hcp Co above bcc."], "caution": "Some of these results are doubtful; see the notes after them.", "values": {"net_doping_per_cm3": [1e+18, 1e+19, 1e+20, 1e+21], "seebeck_coefficient_microvolt_per_K": {"300 K": [1, 1, 1, 0], "600 K": [2, 2, 1, 0], "900 K": [2, 2, 2, 0]}, "seebeck_coefficient_with_scattering_by_density_of_states_microvolt_per_K": {"300 K": [6, 6, 5, 1], "600 K": [10, 10, 9, 1], "900 K": [13, 13, 12, 3]}, "seebeck_coefficient_by_axis_microvolt_per_K": {"a": {"300 K": [1, 1, 1, 0], "600 K": [2, 2, 2, 0], "900 K": [2, 2, 2, 0]}, "c": {"300 K": [null, null, null, null], "600 K": [null, null, null, null], "900 K": [null, null, null, null]}}, "conductivity_over_relaxation_time_1e18_per_ohm_m_s": {"300 K": [460, 460, 460, 470], "600 K": [460, 460, 460, 470], "900 K": [460, 460, 460, 460]}, "conductivity_over_relaxation_time_by_axis_1e18_per_ohm_m_s": {"a": {"300 K": [690, 690, 690, 700], "600 K": [690, 690, 690, 700], "900 K": [690, 690, 690, 690]}, "c": {"300 K": [null, null, null, null], "600 K": [null, null, null, null], "900 K": [null, null, null, null]}}, "undoped_seebeck_coefficient_microvolt_per_K": {"300 K": 1, "600 K": 2, "900 K": 2}, "undoped_seebeck_coefficient_with_scattering_by_density_of_states_microvolt_per_K": {"300 K": 6, "600 K": 10, "900 K": 13}, "undoped_seebeck_coefficient_by_axis_microvolt_per_K": {"a": {"300 K": 1, "600 K": 2, "900 K": 2}, "c": {"300 K": null, "600 K": null, "900 K": null}}, "undoped_conductivity_over_relaxation_time_1e18_per_ohm_m_s": {"300 K": 460, "600 K": 460, "900 K": 460}, "undoped_conductivity_over_relaxation_time_by_axis_1e18_per_ohm_m_s": {"a": {"300 K": 690, "600 K": 690, "900 K": 690}, "c": {"300 K": null, "600 K": null, "900 K": null}}, "undoped_carriers_of_each_sign_per_cm3": {"300 K": 2.9e+21, "600 K": 2.9e+21, "900 K": 2.9e+21}, "fermi_level_below_the_valence_band_top_eV": {"300 K": [2.16, 2.17, 2.18, 2.35], "600 K": [2.17, 2.17, 2.18, 2.36], "900 K": [2.17, 2.17, 2.19, 2.36]}, "conductivity_mass_in_electron_masses": {"300 K": [0.37, 0.37, 0.37, 0.37], "600 K": [0.36, 0.37, 0.37, 0.37], "900 K": [0.37, 0.37, 0.37, 0.38]}, "seebeck_mass_in_electron_masses": {"300 K": [null, null, null, null], "600 K": [0.4, 0.4, 0.4, 0.32], "900 K": [0.39, 0.39, 0.38, 0.31]}, "highest_power_factor_over_relaxation_time_1e10_W_per_m_K2_s": {"300 K": null, "600 K": null, "900 K": null}, "doping_at_that_power_factor_per_cm3": {"300 K": null, "600 K": null, "900 K": null}, "seebeck_coefficient_at_that_power_factor_microvolt_per_K": {"300 K": null, "600 K": null, "900 K": null}, "overlap_of_these_bands_eV": 4.25}, "structure": {"origin_choice": 2, "cell": {"a": 4.429, "c": 8.847}, "sites": [["Y", "2c", 0.25, 0.25, 0.271], ["Te", "2a", 0.75, 0.25, 0], ["Te", "2c", 0.25, 0.25, 0.6286]], "relaxed_in": "r²SCAN+rVV10", "starting_structure": "a calculated one from the Materials Project"}, "ground_state": {"method": "r²SCAN+rVV10", "program": "dft", "energy_above_hull_meV_per_atom": 40, "magnetic_order": "none"}, "notes_on_the_results": {"notes": ["The undoped crystal's own electrons and holes change the coefficient by 10 μV/K or more up to 10²⁰ per cm³ at 300 K, up to 10²¹ at 600 K and up to 10²¹ at 900 K, and the second set's often at heavier doping and lower temperature too. Those values hang on the overlap, and on giving electrons and holes the same relaxation time. r²SCAN can close a real gap.", "The bands have an overlap of 4.25 eV, against an overlap of 4.36 eV without spin–orbit coupling. A narrow gap or an overlap can change much with the method, and these results with it.", "Within 0.3 eV of their top, the valence bands have maxima at M (one valley). Valleys with a barrier of under 15 meV between them count as one. Where two bands cross, the interpolation can make the crossing look like a valley.", "The sums count the calculated bands' states within 1.2 eV of the band edges, with BoltzTraP2's limit on the Fermi function's argument (fd._FD_XMAX) set to 60. For the second set, our script finds the mean squared velocity at each energy in bins of 0.005 meV, on up to eight randomly shifted k-meshes.", "BoltzTraP2 interpolated the bands from 1,405 k-points that symmetry leaves distinct, and misses further points in and around the overlap by about 9 meV. The crystal's lattice planes lie up to 8.8 Å apart, so each k-point near a band edge was put on a line of 12 across the zone, at right angles to those planes. As a check, the sums were repeated with lines of half as many, and with a Fourier series that is smoother from one line to the next, and on a coarser mesh of the interpolated bands, each time with other random shifts. That changes the given tables of Seebeck coefficients and conductivities by 3% or less, with a coefficient's size taken as at least 86 μV/K and at most 500. Any that it changes by over 5%, or doesn't give, is null, as is an axis's coefficient wherever its conductivity is. So is any mass or power factor that rests on one, or itself changes by over 10%, or whose best doping isn't settled.", "If the real crystal has a gap, even HSE06 may leave it too narrow or closed, since the structure was relaxed without one, which can move the bonds that set it.", "The undoped values hang on the overlap, and the coefficient above all on the assumption that electrons and holes have the same relaxation time.", "The values without an axis are for grains of all orientations side by side. It can conduct under 5% as well along c as it does at best, so the coefficient there is of little use, and a few carriers of the other sign can set it.", "The remaining notes are on the crystal's structure and ground state.", "Another structure of this formula, one from Alexandria in space group Immm, lies 19 meV per atom below the crystal."]}, "run_times": {"this_property": ["r²SCAN single point, 2 runs (6 atoms): 5 s (75 k-points) and 11 s (512 k-points) on 4 vCPUs (AMD EPYC).", "r²SCAN single point with band energies (6 atoms, 294 k-points, bands at 144 k-points): 14 s on 4 vCPUs (AMD EPYC).", "r²SCAN+SOC single point with band energies, 4 runs (6 atoms, 294 k-points): from 11 s (bands at 32 k-points) to 31 s (bands at 257 k-points) on 16 vCPUs (AMD EPYC), summing to 90 s.", "r²SCAN+SOC single point with band energies, 3 runs (6 atoms, 294 k-points, bands at 242 k-points): 3.1 to 5.2 min each on 4 vCPUs (Intel Xeon), summing to 13 min.", "BoltzTraP2, band interpolation and Boltzmann transport, 4 runs (6 atoms, 17 bands): from 57 s to 2.3 min (both of those: 1,405 irreducible k-points) on 4 vCPUs (AMD EPYC), summing to 6.0 min.", "BoltzTraP2, band interpolation and search for valleys (6 atoms, 17 bands, 685 irreducible k-points): 14 s on 4 vCPUs (AMD EPYC).", "Together these used 1.7 vCPU-hours."]}}